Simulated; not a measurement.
{"formula": "Rb3Ag2MgF9", "space_group": "P-3m1", "property": "effective masses", "method": {"name": "r²SCAN without spin–orbit coupling or phonons, as the bare bands' conductivity masses, averaged over each edge's carriers at 300 K", "program": "The DFT code and BoltzTraP2 26.3.1", "known_error": "We have no test on magnets, whose masses depend strongly on the functional."}, "notes": ["A carrier's mass is the harmonic mean over directions.", "The distance to the next band is the least at one k-point, among the states within 0.1 eV of the edge.", "The masses are averaged over magnetic domains.", "The moments are held in their order, which a real crystal may have lost at 300 K. Another order, even of nearly the same energy, can halve or double a heavy mass.", "The remaining notes are on the crystal's structure and ground state.", "r²SCAN can choose the wrong magnetic order, or give one to a crystal that really has none."], "caution": "The crystal's structure or ground state is in some doubt; see the notes after the results.", "values": {"electron_mass_mₑ": 2.5, "electron_masses_by_direction_mₑ": {"in the ab plane": 1.9, "along c": 6.8}, "electron_density_of_states_mass_mₑ": 2.4, "effective_density_of_conduction_states_at_300_K_per_cm3": 9.3e+19, "distance_to_the_next_conduction_band_of_its_spin_eV": 0.0, "hole_mass_mₑ": 1.9, "hole_masses_by_direction_mₑ": {"in the ab plane": 1.5, "along c": 4.3}, "hole_density_of_states_mass_mₑ": 2.5, "effective_density_of_valence_states_at_300_K_per_cm3": 9.6e+19, "distance_to_the_next_valence_band_of_its_spin_eV": 0.11}, "structure": {"cell": {"a": 6.015, "c": 7.376}, "sites": [["Rb", "1a", 0, 0, 0], ["Rb", "2d", "1/3", "2/3", 0.336], ["Ag", "2d", "1/3", "2/3", 0.8236], ["Mg", "1b", 0, 0, 0.5], ["F", "3e", 0.5, 0, 0], ["F", "6i", 0.1563, 0.8437, 0.656]], "relaxed_in": "r²SCAN", "starting_structure": "a calculated one from the Alexandria database"}, "ground_state": {"method": "r²SCAN", "program": "dft", "energy_above_hull_meV_per_atom": 17, "magnetic_order": "antiferromagnetic"}, "notes_on_the_results": {"notes": ["The magnetic cell is twice as large as the crystal's primitive cell. That folds the bands, so the next band can be the same one, brought from another wavevector.", "The remaining notes are on the crystal's structure and ground state.", "In its magnetic order, a distortion strains the crystal by up to 1.0% and shifts atoms by up to 0.03 Å, which is averaged out in the structure that is given.", "Without a U, the gap in r²SCAN of a compound with moments on an open d shell can be several times too narrow."]}, "run_times": {"this_property": ["r²SCAN single point with band energies, 5 runs (30 atoms, 224 k-points, spin-polarised): from 83 s (bands at 39 k-points) to 2.8 min (bands at 320 k-points) on 16 vCPUs, summing to 9.5 min.", "BoltzTraP2, band interpolation and Boltzmann transport (30 atoms, 8 bands, 534 irreducible k-points): 4 s on 4 vCPUs (Intel Xeon).", "Together these used 2.5 vCPU-hours."]}}